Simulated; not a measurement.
{"formula": "NbCoRhZn", "space_group": "F-43m", "property": "magnetic ground state among collinear orders", "method": {"name": "r²SCAN", "program": "dft", "known_error": "On metals of V to Ni other than oxides and halides in our tests, it told rightly whether a magnet has a net moment or is an antiferromagnet in 82 of 96, made strong magnets' net moments 14% too large on average, and gave moments to 13 of 22 that have no magnetic order. Its competing phases and elements may have used any of our builds. Put on one zero, their energies agreed within 0.13 meV per atom in nine of ten, but about one magnetic run in fifty ended in another state."}, "notes": ["The moments are spins alone, and a site's is that within a sphere whose radius is about 0.4 of its atom's shortest bond.", "r²SCAN puts the magnetic metals Cr, Fe and Co too low in energy beside many of their compounds, so one that has been made can seem unstable, most of all where that element is among its competing phases.", "Plain r²SCAN's moments in the antiferromagnetic metals that we tested were about right where the measured ones are large, but 1 to 2 μB too high where those are about 2 μB or less. Plain r²SCAN also gives moments, small or large, to many metals that have no magnetic order."], "caution": "Some of these results are doubtful; see the notes after them.", "values": {"magnetic_order": "antiferromagnetic", "kind_of_order_is_decided_in_this_method": true, "net_moment_μB_per_formula_unit": 0.0, "site_moments_μB": {"Co": [1.54, -1.54], "Rh": [0.14, -0.14]}, "list_of_orders": [{"order": "the ground state's order (spins opposed in 2/3 of the Co–Co pairs at 4.29 Å)", "energy_meV_per_magnetic_atom": -81}, {"order": "parallel spins", "energy_meV_per_magnetic_atom": 0}, {"order": "spins opposed in half of the Co–Co pairs at 4.29 Å", "energy_meV_per_magnetic_atom": 123}]}, "structure": {"cell": {"a": 6.066}, "sites": [["Nb", "4a", 0, 0, 0], ["Co", "4c", 0.25, 0.25, 0.25], ["Rh", "4d", 0.75, 0.75, 0.75], ["Zn", "4b", 0.5, 0.5, 0.5]], "relaxed_in": "r²SCAN", "starting_structure": "a calculated one from the Alexandria database"}, "ground_state": {"method": "r²SCAN", "program": "dft", "energy_above_hull_meV_per_atom": 25}, "notes_on_the_results": {"notes": ["By their coarse meshes of k-points, the list's energies can be several meV off.", "The crystal's relaxation moved far from the starting structure.", "The crystal's relaxation began in space group I-4m2 with 4 atoms in the primitive cell, and ended within 0.03 Å of the higher symmetry of space group F-43m.", "Spins are opposed in 2/3 of the Co–Co pairs at 4.29 Å and in none at 6.07 Å. The spins form alternating (100) layers, 3.0 Å apart.", "This is the lowest state found from 16 collinear starts. The list's distances and energies, per Co, are from rougher runs with fewer k-points, on one structure close to the final one. With the two compared states relaxed and with the full k-points, this state lies 81 meV per Co below parallel spins."]}}